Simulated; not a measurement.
{"formula": "CuFeS2", "space_group": "I-42d", "property": "surface energy and band edges", "of": {"face": "(1 0 1)", "terminations": ["Cu, with S at 0.59 Å and Cu at 1.17 Å beneath it as cut", "S, with Fe at 0.56 Å, S at 1.15 Å and Fe at 1.74 Å beneath it as cut"]}, "method": {"name": "r²SCAN on a slab, with HSE06 for the band edges that are marked so", "program": "dft", "known_error": "Magnets with a gap are untested, and on ten faces of other crystals ionisation energies were on average 0.8 eV too low in r²SCAN and 0.4 eV off in HSE06, and up to 1.7 and 1.1 too low."}, "notes": ["The slab was started in the crystal's magnetic order, and no other was tried at the face.", "The moments are sizes, for each element's outermost atoms, however deep those lie. Each is within a sphere whose radius is about 0.4 of its atom's shortest bond, so a change in that bond at the face changes the value by that alone.", "The cut breaks 9.8 Cu–S (2.28 Å) and 3.3 Fe–S (2.26 Å) bonds per nm², for the two new faces together.", "The slab's two sides differ, so its energy and stress are their means, and any pair of numbers is in the order of the terminations.", "The slab's atoms weren't shaken in DFT, so any distortion that orders the orbitals at the face may have been missed. In our tests with a U on six faces whose ions have a choice of orbitals, shaking lowered two surface energies, by 12 and 23%.", "The slab is bare and stoichiometric. A learned potential (PET-OMat) chose its cut and starting positions, from which r²SCAN relaxed it, with its middle held. A reconstruction may have been missed.", "The remaining notes are on the crystal's structure and ground state.", "r²SCAN's large moments can open a gap in a chalcogenide or pnictide of Fe, Co or Ni that is really a metal, as FeSe is, though a real gap may also be over twice as wide.", "r²SCAN can choose the wrong magnetic order, or give one to a crystal that really has none."], "caution": "Some of these results are doubtful; see the notes after them.", "values": {"mean_surface_energy_J_per_m2": 0.66, "ionisation_energy_eV": [5.78, 6.17], "electron_affinity_eV": [5.3, 5.69], "ionisation_energy_hse06_eV": [6.36, 6.73], "electron_affinity_hse06_eV": [4.78, 5.15], "mean_tensile_surface_stress_averaged_over_directions_N_per_m": -0.2, "outer_atoms_move_out_from_slab_middle_A": [{"Cu": -1.08}, {"S": -0.1}], "moment_within_spheres_of_topmost_atoms_μB": [{"Fe": 3.38}, {"Fe": 3.28}], "their_moment_within_spheres_in_the_crystal_μB": [{"Fe": 3.36}, {"Fe": 3.36}]}, "structure": {"cell": {"a": 5.262, "c": 10.398}, "sites": [["Cu", "4a", 0, 0, 0], ["Fe", "4b", 0, 0, 0.5], ["S", "8d", 0.2548, 0.25, 0.125]], "relaxed_in": "r²SCAN", "starting_structure": "a measured one from the Crystallography Open Database", "slab": {"atoms": 40, "thickness_A": 23.5, "surface_cell": {"a": 5.26, "b": 6.39, "gamma": 65.7}}}, "ground_state": {"method": "r²SCAN", "program": "dft", "energy_above_hull_meV_per_atom": 0, "magnetic_order": "antiferromagnetic"}, "notes_on_the_results": {"notes": ["Relaxing moves Cu atoms by up to 1.2 Å, so the values are of a face that has rearranged, and may no longer end as it was cut.", "Another cut of this face gives 0.95 J/m²."]}, "run_times": {"this_property": ["The learned potential PET-OMat, first guess at the structure, which DFT may not use (8 atoms): 9 s on 4 vCPUs (Intel Xeon).", "The learned potential PET-OMat, screening and relaxations of candidate slabs, 5 runs (at most 96 atoms): from 28 s (1 face) to 4.3 min (13 faces) on 16 vCPUs (AMD EPYC), summing to 7.5 min.", "r²SCAN single point, 20 runs (spin-polarised): from 17 s (24 atoms, 12 k-points, cell with vacuum) to 6.5 min (48 atoms, 72 k-points, cell with vacuum) on 16 vCPUs (AMD EPYC), summing to 38 min.", "r²SCAN single point, 4 runs (8 atoms, spin-polarised): from 33 s (250 k-points) to 64 s (240 k-points) on 4 vCPUs (AMD EPYC), summing to 3.7 min.", "r²SCAN relaxation in a fixed cell, 9 runs (spin-polarised, cell with vacuum): from 34 s (24 atoms, 20 k-points, 5 steps) to 4.2 min (80 atoms, 10 k-points, 6 steps) on 16 vCPUs (AMD EPYC), summing to 17 min.", "HSE06 single point with band energies (8 atoms, 4×4×4 k-mesh, bands at 1 k-point, spin-polarised): 40 s on 16 vCPUs (AMD EPYC).", "r²SCAN single point with band energies, 2 runs (8 atoms, bands at 1 k-point, spin-polarised): 17 s (4×4×4 k-mesh) and 28 s (128 k-points) on 4 vCPUs (AMD EPYC).", "r²SCAN single point with band energies, 3 runs (spin-polarised, cell with vacuum): from 2.0 min (40 atoms, 25 k-points, bands at 20 k-points) to 6.8 min (80 atoms, 18 k-points, bands at 22 k-points) on 16 vCPUs (AMD EPYC), summing to 11 min.", "HSE06 single point, 4 runs (spin-polarised, cell with vacuum): from 1.7 min (24 atoms, 9 k-points) to 9.6 min (48 atoms, 8 k-points) on 16 vCPUs (AMD EPYC), summing to 21 min.", "Together these used 26 vCPU-hours.", "These runs were for 5 cuts of its faces together."]}}